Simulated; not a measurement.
{"formula": "Ag2HgSnSe3S", "space_group": "Cm", "property": "Seebeck coefficient against doping and temperature", "of": {"carriers": "holes"}, "method": {"name": "Boltzmann equation at a constant relaxation time, on r²SCAN's bands with spin–orbit coupling and without rVV10", "program": "The DFT code and BoltzTraP2 26.3.1", "known_error": "In our tests on six undoped semimetals at 300 K, it had the wrong sign in four, and missed the measured coefficients by 9 to 177 μV/K. In later tests with the DFT code on ScAs and WSi₂, whose bands overlap by over 1 eV, it had the right signs, and missed their small coefficients by up to 7 μV/K. In our tests on 18 doped crystals with gaps under 1 eV in r²SCAN, it missed 76 measured coefficients by 24 μV/K in the median, and nine in ten by under 100."}, "notes": ["BoltzTraP2 interpolated the bands from 408 k-points that symmetry leaves distinct, and misses further points near the edges by about 2 meV.", "The undoped values hang on the gap, and the coefficient above all on the assumption that electrons and holes have the same relaxation time.", "Each mass is that of one parabolic band with as many holes and the same conductivity or Seebeck coefficient. Those are of the holes alone, and count the undoped crystal's own among them.", "The values without an axis are for grains of all orientations side by side. In so low a symmetry the axes are the conductivity's principal ones, which are found anew at each doping and temperature.", "While one sign of carrier conducts, the coefficient depends on how the relaxation time changes with energy, and not on its length. The second set of values has scattering in proportion to the density of states, which in doped crystals missed measurements by more, nearly always falling short, and sometimes had the wrong sign.", "Doping only moves the Fermi level in the static crystal's bands, which is crude at 10²¹ per cm³. Phonon drag and polarons are left out, and whether the crystal can be so doped or so heated isn't calculated.", "The remaining notes are on the crystal's structure and ground state.", "The ground state's two gaps alone don't show whether spin–orbit coupling has inverted the bands.", "r²SCAN+rVV10 puts Cu's and Ag's filled d levels too high, so such a compound's gap is typically 0.6 to 1.1 eV too narrow, and can close."], "caution": "Some of these results are doubtful; see the notes after them.", "values": {"net_doping_per_cm3": [1e+18, 1e+19, 1e+20, 1e+21], "seebeck_coefficient_microvolt_per_K": {"300 K": [122, 326, 172, 72], "600 K": [-78, 120, 269, 128], "900 K": [-64, -12, 266, 166]}, "seebeck_coefficient_with_scattering_by_density_of_states_microvolt_per_K": {"300 K": [-279, -35, 87, 12], "600 K": [-108, -163, -114, 42], "900 K": [-74, -91, -165, 9]}, "seebeck_coefficient_by_axis_microvolt_per_K": {"best conducting": {"300 K": [112, 307, 179, 70], "600 K": [-85, 99, 271, 129], "900 K": [-70, -22, 273, 168]}, "second": {"300 K": [114, 337, 160, 74], "600 K": [-69, 132, 262, 130], "900 K": [-51, 4, 259, 170]}, "third": {"300 K": [149, 340, 177, 71], "600 K": [-79, 132, 273, 123], "900 K": [-72, -19, 266, 158]}}, "conductivity_over_relaxation_time_1e18_per_ohm_m_s": {"300 K": [0.071, 0.35, 3.3, 29], "600 K": [0.82, 0.67, 3.1, 27], "900 K": [2.2, 1.9, 3.2, 25]}, "conductivity_over_relaxation_time_by_axis_1e18_per_ohm_m_s": {"best conducting": {"300 K": [0.085, 0.41, 3.6, 33], "600 K": [0.94, 0.74, 3.5, 31], "900 K": [2.5, 2.2, 3.5, 28]}, "second": {"300 K": [0.074, 0.36, 3.5, 29], "600 K": [0.87, 0.72, 3.2, 28], "900 K": [2.2, 2.0, 3.3, 26]}, "third": {"300 K": [0.055, 0.28, 2.8, 26], "600 K": [0.66, 0.55, 2.7, 24], "900 K": [1.9, 1.7, 2.7, 21]}}, "undoped_seebeck_coefficient_microvolt_per_K": {"300 K": -173, "600 K": -93, "900 K": -69}, "undoped_seebeck_coefficient_with_scattering_by_density_of_states_microvolt_per_K": {"300 K": -200, "600 K": -100, "900 K": -72}, "undoped_seebeck_coefficient_by_axis_microvolt_per_K": {"best conducting": {"300 K": -173, "600 K": -98, "900 K": -74}, "second": {"300 K": -177, "600 K": -84, "900 K": -56}, "third": {"300 K": -165, "600 K": -96, "900 K": -77}}, "undoped_conductivity_over_relaxation_time_1e18_per_ohm_m_s": {"300 K": 0.11, "600 K": 0.89, "900 K": 2.2}, "undoped_conductivity_over_relaxation_time_by_axis_1e18_per_ohm_m_s": {"best conducting": {"300 K": 0.13, "600 K": 1.0, "900 K": 2.5}, "second": {"300 K": 0.12, "600 K": 0.93, "900 K": 2.3}, "third": {"300 K": 0.081, "600 K": 0.71, "900 K": 1.9}}, "undoped_carriers_of_each_sign_per_cm3": {"300 K": 3e+17, "600 K": 3.3e+18, "900 K": 1.1e+19}, "fermi_level_below_the_valence_band_top_eV": {"300 K": [-0.07, -0.01, 0.06, 0.21], "600 K": [-0.17, -0.11, 0.01, 0.19], "900 K": [-0.24, -0.2, -0.06, 0.15]}, "conductivity_mass_in_electron_masses": {"300 K": [0.8, 0.81, 0.86, 0.96], "600 K": [0.9, 0.9, 0.92, 1.0], "900 K": [1.0, 1.0, 1.0, 1.1]}, "seebeck_mass_in_electron_masses": {"300 K": [1.3, 1.3, 1.6, 2.5], "600 K": [1.9, 1.9, 2.0, 2.4], "900 K": [2.2, 2.2, 2.2, 2.4]}, "highest_power_factor_over_relaxation_time_1e10_W_per_m_K2_s": {"300 K": 15, "600 K": 44, "900 K": 68}, "doping_at_that_power_factor_per_cm3": {"300 K": 1e+21, "600 K": 1e+21, "900 K": 1e+21}, "seebeck_coefficient_at_that_power_factor_microvolt_per_K": {"300 K": 72, "600 K": 128, "900 K": 166}, "with_a_coefficient_of_at_least_100_microvolt_per_K": {"highest_power_factor_over_relaxation_time_1e10_W_per_m_K2_s": {"300 K": 13}, "doping_at_that_power_factor_per_cm3": {"300 K": 4e+20}, "seebeck_coefficient_at_that_power_factor_microvolt_per_K": {"300 K": 100}}, "gap_of_these_bands_eV": 0.12}, "structure": {"cell": {"a": 8.322, "b": 8.426, "c": 7.347, "beta": 124.2}, "sites": [["Ag", "4b", 0, 0.2289, 0], ["Hg", "2a", 0.5324, 0, 0.4838], ["Sn", "2a", 1.0208, 0, 0.4839], ["Se", "2a", 0.6487, 0, 0.2159], ["Se", "4b", 0.1242, 0.2418, 0.7356], ["S", "2a", 0.146, 0, 0.2554]], "relaxed_in": "r²SCAN+rVV10", "starting_structure": "a calculated one from the Open Quantum Materials Database"}, "ground_state": {"method": "r²SCAN+rVV10", "program": "dft", "energy_above_hull_meV_per_atom": 24, "magnetic_order": "none"}, "notes_on_the_results": {"notes": ["The undoped crystal's own electrons and holes change the coefficient by 10 μV/K or more up to 10¹⁸ per cm³ at 300 K, up to 10¹⁹ at 600 K and up to 10²⁰ at 900 K, and the second set's often at heavier doping and lower temperature too. Those values, of which some even have their sign reversed, hang on the gap, and on giving electrons and holes the same relaxation time. r²SCAN usually makes a gap too narrow. HSE06 gives these bands a gap of 0.57 eV.", "The bands have a gap of 0.12 eV, against a gap of 0.14 eV without spin–orbit coupling. A narrow gap or an overlap can change much with the method, and these results with it.", "Within 0.3 eV of their top, the valence bands have maxima at a point near k = (0, 0.03, 0) (one valley, in one spin–orbit branch), at the zone-boundary point k = (1, 0, −0.5) (one valley, 0.20 eV lower) and at Γ (one valley, 0.29 eV lower). Here k is in the reciprocal axes of the conventional cell. Valleys with a barrier of under 15 meV between them count as one. Where the coupling parts the spins, a valley that is named for a point may lie beside it.", "The highest power factor is sought among the dopings of 10¹⁷ to 10²¹ per cm³ that give the coefficient the carriers' own sign, and leave the Fermi level within 0.5 eV of the gap. At 300, 600 and 900 K it is still rising at one of those limits. At 300 K its coefficient is under 100 μV/K in size, so the carriers' own conduction of heat would leave a poor thermoelectric."]}, "run_times": {"this_property": ["r²SCAN single point, 2 runs (8 atoms): 13 s (45 k-points) and 33 s (180 k-points) on 4 vCPUs (AMD EPYC).", "r²SCAN single point with band energies (8 atoms, 120 k-points, bands at 172 k-points): 24 s on 16 vCPUs (AMD EPYC).", "r²SCAN single point with band energies (8 atoms, 120 k-points, bands at 5 k-points): 25 s on 4 vCPUs (AMD EPYC).", "r²SCAN+SOC single point with band energies, 4 runs (8 atoms, 100 k-points): from 34 s (bands at 42 k-points) to 93 s (bands at 186 k-points) on 16 vCPUs (AMD EPYC), summing to 4.2 min.", "BoltzTraP2, band interpolation and Boltzmann transport (8 atoms, 10 bands, 408 irreducible k-points): 23 s on 4 vCPUs (AMD EPYC).", "BoltzTraP2, band interpolation and search for valleys (8 atoms, 10 bands, 408 irreducible k-points): 23 s on 4 vCPUs (AMD EPYC).", "Together these used 81 vCPU-minutes."]}}